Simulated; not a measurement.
{"material": "amorphous Sb₅₀Se₅₀", "family": "infrared chalcogenide glasses", "design": {"base": "Sb", "second": "Se", "second_percent": 50, "third": null, "third_percent": 0, "fourth": null, "fourth_percent": 0}, "nominal_atomic_percent": {"Sb": 50.0, "Se": 50.0}, "method": "One cell of this glass, which learned potentials quenched from the melt and DFT then relaxed. One cell's values scatter about the glass's. The melts were cooled under a load, which was chosen to bring six trial glasses near their measured densities. So fast a quench leaves more disorder than a real glass has, and the composition may really crystallise or unmix. VASP then calculated the cells in r²SCAN+rVV10 at one k-point, without spin. A learned potential proposes how the ions follow a strain or a field, and directions in which it slides are pinned. That can leave one cell's modulus a fifth too high. The moduli are Voigt's averages, an upper bound. Neighbours are counted within 0.4 Å of the sum of their covalent radii but not across four-membered rings, and their means are over the atoms. The mean bond length averages each kind of bond's median. The formation energy is from the elements' crystals and molecules, with no correction. The electrons' responses are plain r²SCAN's. The spectrum is of independent electrons on a finer mesh, with the empty bands raised by HSE06's shift. Tauc's line is fitted where α is 100,000 to 400,000 per cm. The index is at 1550 nm, from that spectrum alone. The index leaves out the defects' absorption, below the Tauc gap or under 0.25 eV in r²SCAN. A nearly gapless cell's index can be a fifth from the others'.", "check_against_measurements": {"summary": "Against measurements on chalcogenide films and glasses, this method's mean error, and its root-mean-square error in a change, were: density 3% low and 4% (32 cases, and 1 with no value); Young's modulus 14% low and 20% (32 cases); index 7% high and 11% (18 cases); dielectric constant κ 4% high and 24% (8 cases, and 2 with no value); Tauc gap 22% low and 29% (27 cases). Over amorphous materials of all sorts, they were 1% high and 2% for 50 bond lengths, and 1% high and 13% for 53 coordination numbers. Between like materials the Tauc gap did no better than predicting no change. There were too few cases to judge dielectric constant κ. No formation energy or thermal conductivity was compared.", "properties": {"density": {"bar": "met", "least_change_taken_as_resolved": "10%"}, "Young's modulus": {"bar": "missed, with an error in a change of 20%, against a bar of 13% and 44% for predicting no change", "least_change_taken_as_resolved": "22%"}, "refractive index": {"bar": "missed, with an error in a change of 11%, against a bar of 3.5% and 22% for predicting no change", "least_change_taken_as_resolved": "13%"}, "mean bond length": {"bar": "missed, with an error in a change of 2.7% among films, against a bar of 2% and 22% for predicting no change", "least_change_taken_as_resolved": "4%"}, "mean coordination number": {"bar": "missed, with an error in a change of 13% (15% among films), against a bar of 10% and 69% for predicting no change", "least_change_taken_as_resolved": "17%"}}, "failed": {"Tauc gap, between like materials": "an error in a change of 29%, against a bar of 9% and 24% for predicting no change"}}, "atoms_in_the_cell": {"Sb": 50, "Se": 50}, "density_g_per_cm3": 5.376, "youngs_modulus_gpa": 20.793, "mean_coordination": 2.62, "mean_bond_length_angstrom": 2.701, "formation_energy_ev_per_atom": -0.126, "refractive_index": 3.92, "tauc_gap_ev": 0.857, "bulk_modulus_gpa": 17.021, "shear_modulus_gpa": 8.02, "hse06_gap_between_levels_at_gamma_ev": 1.012, "failures": ["It gave no response to a field. The electrons didn't reach self-consistency."], "structure_from_the_learned_potential": {"cubic_cell_side_angstrom": 14.35, "positions_angstrom": {"Sb": [[10.947, 5.094, 8.15], [10.06, 0.391, 7.457], [8.098, 2.281, 6.482], [9.698, 12.809, 0.28], [0.169, 13.858, 13.14], [7.036, 6.784, 13.338], [9.13, 3.294, 2.589], [0.721, 8.236, 7.861], [3.646, 5.716, 6.913], [11.791, 11.225, 6.199], [12.049, 2.879, 14.172], [8.17, 12.28, 2.715], [10.156, 10.183, 3.973], [1.054, 3.904, 9.661], [1.218, 10.946, 1.634], [1.457, 0.428, 2.479], [0.583, 3.658, 5.27], [11.577, 2.364, 8.891], [3.633, 2.854, 14.025], [4.938, 12.066, 9.656], [11.517, 3.655, 4.321], [12.763, 5.456, 2.464], [0.049, 8.68, 4.256], [6.059, 11.799, 5.27], [0.25, 4.838, 13.095], [3.568, 0.243, 9.182], [7.495, 13.228, 8.831], [6.473, 6.341, 9.028], [7.506, 0.207, 13.723], [8.282, 8.101, 4.995], [7.362, 8.877, 7.914], [3.202, 7.573, 14.233], [5.365, 3.597, 10.413], [0.528, 9.785, 11.952], [14.139, 13.707, 8.223], [10.158, 9.752, 10.23], [10.589, 13.384, 11.615], [5.543, 0.988, 3.531], [5.913, 3.183, 1.767], [8.36, 0.897, 4.022], [12.373, 10.299, 0.702], [4.725, 10.995, 0.162], [1.879, 6.317, 11.11], [2.008, 11.43, 6.125], [9.574, 4.081, 11.75], [4.007, 4.844, 3.106], [8.332, 10.778, 13.146], [8.963, 7.417, 1.14], [12.028, 6.949, 12.338], [7.252, 9.863, 1.309]], "Se": [[7.817, 6.243, 3.241], [8.66, 0.792, 11.297], [13.678, 13.723, 1.346], [13.386, 2.918, 2.074], [7.259, 4.144, 12.967], [6.065, 9.356, 4.284], [10.076, 1.542, 0.904], [1.24, 2.564, 12.501], [12.913, 8.207, 6.324], [5.98, 13.468, 1.731], [6.237, 5.334, 6.641], [10.637, 9.139, 13.568], [3.056, 0.409, 0.462], [6.132, 12.511, 12.632], [2.677, 12.528, 3.137], [13.887, 11.416, 4.643], [4.486, 9.194, 12.627], [0.92, 10.794, 8.443], [6.208, 0.668, 7.436], [3.134, 3.093, 4.974], [12.503, 0.723, 11.666], [7.466, 9.989, 10.233], [0.39, 5.222, 7.406], [1.754, 14.051, 6.553], [10.878, 12.128, 9.275], [10.744, 5.129, 0.211], [13.088, 11.644, 12.505], [3.505, 3.502, 8.466], [14.26, 8.542, 14.227], [13.893, 1.916, 7.804], [11.842, 8.529, 2.832], [4.707, 1.223, 11.401], [4.553, 10.921, 7.314], [9.627, 6.704, 11.351], [4.095, 5.302, 12.031], [9.869, 5.163, 5.827], [8.732, 4.052, 9.194], [3.162, 9.176, 2.017], [4.041, 7.463, 8.825], [2.194, 4.301, 1.292], [0.677, 5.868, 3.841], [11.574, 13.857, 5.538], [1.364, 13.743, 10.343], [2.313, 8.467, 5.764], [12.846, 4.629, 11.049], [5.337, 6.669, 1.013], [9.968, 8.553, 7.938], [2.077, 11.693, 13.644], [8.2, 11.743, 6.673], [13.006, 8.514, 10.373]]}}, "structure_relaxed_by_dft": {"cubic_cell_side_angstrom": 14.581, "positions_angstrom": {"Sb": [[10.992, 4.992, 8.298], [10.13, 0.36, 7.561], [8.107, 2.2, 6.58], [9.884, 13.102, 0.313], [0.221, 14.058, 13.268], [7.189, 6.918, 13.575], [9.358, 3.437, 2.687], [0.599, 8.421, 7.996], [3.833, 5.898, 7.096], [11.943, 11.439, 6.241], [12.172, 2.969, 14.422], [8.337, 12.516, 2.721], [10.415, 10.421, 3.925], [1.11, 3.916, 9.769], [1.318, 11.168, 1.539], [1.686, 0.414, 2.349], [0.788, 3.812, 5.365], [11.732, 2.281, 9.024], [3.793, 2.862, 14.25], [4.894, 12.272, 9.711], [11.676, 3.52, 4.489], [12.907, 5.399, 2.643], [14.578, 8.82, 4.343], [6.161, 12.129, 5.48], [0.268, 4.771, 13.207], [3.684, 0.312, 9.266], [7.547, 13.319, 8.976], [6.597, 6.36, 9.337], [7.642, 0.224, 13.966], [8.445, 8.484, 5.091], [7.467, 8.891, 8.173], [3.359, 7.835, 14.421], [5.399, 3.72, 10.682], [0.359, 9.925, 12.198], [14.388, 14.001, 8.391], [10.2, 9.979, 10.492], [10.802, 13.636, 11.877], [5.653, 1.038, 3.552], [5.967, 3.247, 1.806], [8.494, 0.999, 4.022], [12.553, 10.267, 0.795], [4.845, 11.328, 0.124], [1.856, 6.322, 11.271], [1.974, 11.595, 6.193], [9.668, 4.158, 11.961], [3.995, 4.913, 3.012], [8.549, 11.061, 13.391], [9.08, 7.685, 1.214], [12.179, 6.989, 12.514], [7.352, 10.127, 1.298]], "Se": [[7.996, 6.601, 3.391], [8.829, 0.762, 11.592], [14.081, 13.99, 1.294], [13.505, 2.899, 2.121], [7.39, 4.258, 13.269], [6.252, 9.735, 4.329], [10.192, 1.651, 0.961], [1.398, 2.587, 12.536], [13.059, 8.324, 6.385], [6.146, 13.723, 1.773], [6.42, 5.456, 6.895], [10.788, 9.287, 13.798], [3.185, 0.362, 0.261], [6.287, 12.715, 12.823], [2.785, 12.704, 3.086], [14.048, 11.53, 4.645], [4.781, 9.394, 12.901], [0.954, 10.981, 8.53], [6.257, 0.393, 7.37], [3.356, 3.317, 5.08], [12.751, 0.74, 11.893], [7.493, 10.07, 10.466], [0.62, 5.344, 7.487], [1.706, 14.205, 6.645], [10.97, 12.319, 9.52], [10.987, 5.26, 0.203], [13.263, 11.848, 12.836], [3.626, 3.631, 8.677], [14.44, 8.611, 14.462], [13.967, 1.926, 7.779], [11.97, 8.543, 2.913], [4.844, 1.172, 11.465], [4.574, 11.112, 7.377], [9.769, 6.753, 11.508], [4.095, 5.449, 12.238], [9.917, 4.959, 5.954], [8.804, 3.983, 9.407], [3.26, 9.375, 1.985], [4.222, 7.591, 9.051], [2.176, 4.205, 1.223], [0.671, 5.926, 3.827], [11.546, 14.023, 5.574], [1.417, 14.114, 10.453], [2.224, 8.575, 5.941], [13.066, 4.772, 11.152], [5.442, 6.744, 0.975], [10.083, 8.729, 8.185], [2.178, 11.842, 13.773], [8.242, 11.729, 6.951], [13.085, 8.743, 10.618]]}}, "run_times": ["melt and quench on a learned NEP in LAMMPS, and an anneal on PET-MAD-S 1.6, 6 runs (100 atoms): 675 to 1,226 s each on 4 vCPUs (AMD EPYC, Intel Xeon).", "r²SCAN+rVV10 relaxation in VASP, 5 runs (100 atoms): 433 to 1,209 s each on 16 vCPUs (AMD EPYC, Intel Xeon).", "r²SCAN response to a field in VASP, 2 runs (100 atoms): 1,464 to 2,997 s each on 16 vCPUs (AMD EPYC, Intel Xeon).", "r²SCAN+rVV10 force constants in VASP, 2 runs (100 atoms): 423 to 739 s each on 16 vCPUs (AMD EPYC, Intel Xeon).", "r²SCAN+rVV10 elastic constants in VASP, 5 runs (100 atoms): 713 to 1,429 s each on 16 vCPUs (AMD EPYC, Intel Xeon).", "HSE06 levels in VASP, 3 runs (100 atoms): 148 to 236 s each on 16 vCPUs (AMD EPYC, Intel Xeon).", "r²SCAN optical spectrum in VASP, 3 runs (100 atoms): 549 to 749 s each on 16 vCPUs (AMD EPYC, Intel Xeon).", "r²SCAN response to a field in VASP, with no result: 5,948 s on 16 vCPUs (AMD EPYC)."]}